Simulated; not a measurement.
{"formula": "BiNiTe", "space_group": "Pmn2_1", "property": "orbital make-up of the electronic states", "method": {"name": "r²SCAN, with Löwdin's projections of the states", "program": "our DFT code", "known_error": "In our tests on 61 crystals, our DFT code and VASP agreed within 0.05 eV on a centre and 1 point on a share nine times in ten, but another choice of orbitals often changes a share by 10 to 60% of itself, and typically moves a centre by 0.1 eV, or by 0.3 for an early metal's d and 0.7 for a metal's p."}, "notes": ["Our DFT code projects the states on free atoms' orbitals, made orthogonal by Löwdin's method, and our own script averages over energy, so counts and shares are approximate.", "A shell's centre is the mean energy of the middle 80% of its filled states, over all its element's atoms, and its marks are the means around their 10% and 90% points. Its count includes its share of the bonds, so a formally empty shell has one too.", "Energies are from the Fermi level, and states are counted down to −12 eV, or −17 for Bi 6s, Bi 6p, Te 5s and Te 5p. A shell may have gaps between its marks, so its centre is a mean and needn't be a level. Weight in a distant band can pull a mark far out, and the centre too.", "Densities of states are of both spins, and are converged to about 5%, except beside narrow peaks and in dips. Those at the Fermi level are averaged over about 0.1 eV, so beside a steep edge they take in its tail.", "The rest of the states lies in shells that aren't named, such as most elements' outer s, or in no orbital, as between the atoms. Most metals' empty p shells aren't projected on, so their neighbours' counts and shares take in part of that weight.", "These states are calculated without spin–orbit coupling, which would split Bi 6p and Te 5p."], "values": {"filled_shells": {"Bi 6s": {"electrons_per_atom": 1.9, "centre_eV": -11.17, "lower_mark_eV": -12.9, "upper_mark_eV": -6.8}, "Bi 6p": {"electrons_per_atom": 3.1, "centre_eV": -3.27, "lower_mark_eV": -7.0, "upper_mark_eV": -1.1}, "Ni 3d": {"electrons_per_atom": 8.9, "centre_eV": -2.13, "lower_mark_eV": -3.5, "upper_mark_eV": -1.1}, "Te 5s": {"electrons_per_atom": 1.9, "centre_eV": -11.86, "lower_mark_eV": -13.2, "upper_mark_eV": -7.6}, "Te 5p": {"electrons_per_atom": 4.3, "centre_eV": -3.68, "lower_mark_eV": -6.0, "upper_mark_eV": -1.1}}, "states_at_the_fermi_level_per_eV_per_atom": 0.61, "mean_states_per_eV_per_atom_in_ranges_from_the_fermi_level": {"−1.5 to 0 eV": 0.58, "−0.3 to 0 eV": 0.57, "0 to 0.3 eV": 0.54, "0 to 1.5 eV": 0.47}, "shares_at_the_fermi_level_percent": {"Ni 3d": 41, "Te 5p": 28, "Bi 6p": 21, "Bi 6s": 4, "Te 5s": 3, "the rest": 4}, "states_at_the_fermi_level_per_eV_per_atom_of_its_element": {"Bi 6s": 0.069, "Bi 6p": 0.37, "Ni 3d": 0.75, "Te 5s": 0.048, "Te 5p": 0.51}}, "structure": {"cell": {"a": 4.006, "b": 5.421, "c": 6.447}, "sites": [["Bi", "2a", 0, 0.0197, 0], ["Ni", "2a", 0, 0.2691, 0.3599], ["Te", "2a", 0, 0.4711, 0.7211]], "relaxed_in": "r²SCAN", "starting_structure": "a calculated one from the Open Quantum Materials Database"}, "ground_state": {"method": "r²SCAN", "program": "our DFT code", "energy_above_hull_meV_per_atom": 0, "magnetic_order": "none"}, "notes_on_the_results": {"notes": ["Within 1.5 eV of the Fermi level the density of states, per eV and atom and averaged over about 0.1 eV, is highest (1.50) at the lower end of that range. Within 1.5 eV of the Fermi level it is lowest (0.30) at +0.65 eV.", "The remaining notes are on the crystal's structure and ground state.", "An estimate puts this formula's other structure higher. It rests on a stored DFT result in our DFT code's r²SCAN+rVV10, shifted by a fit to the scale of our DFT code's r²SCAN. Only the shift depends on a structure that a learned potential relaxed."]}, "run_times": {"this_property": ["Our DFT code, r²SCAN single point with density of states (6 atoms, 378 k-points, 1,920-point k-mesh for the density of states): 32 s on 16 vCPUs (AMD EPYC)."]}}